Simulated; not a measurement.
{"formula": "CsLi2Cd2Cl7", "space_group": "I4/mmm", "property": "band gap", "method": {"name": "HSE06, without phonons or spin–orbit coupling, but for the values that name the coupling", "program": "dft", "known_error": "In our tests on 31 oxides and halides of Zn, Cd, Ga, In, Ge, Sn or Sb, HSE06's gap was nearly always narrower than the measured one, by 0.55 eV on average."}, "notes": ["Coordinates of k are in the reciprocal axes of the conventional cell."], "structure": {"cell": {"a": 5.235, "c": 20.722}, "sites": [["Cs", "2a", 0, 0, 0], ["Li", "4d", 0, 0.5, 0.25], ["Cd", "4e", 0, 0, 0.3754], ["Cl", "2b", 0, 0, 0.5], ["Cl", "4e", 0, 0, 0.2514], ["Cl", "8g", 0, 0.5, 0.1264]], "relaxed_in": "r²SCAN+rVV10", "starting_structure": "a calculated one from the Alexandria database"}, "values": {"band_gap_eV": 3.91, "gap_type": "indirect", "valence_top_at": "zone-boundary point k = (0.5, 0.5, 0)", "conduction_bottom_at": "Γ", "least_direct_gap_eV": 4.38, "least_direct_gap_at": "Γ", "band_gap_with_spin_orbit_eV": 3.91}, "ground_state": {"method": "r²SCAN+rVV10", "program": "dft", "energy_above_hull_meV_per_atom": 16, "band_gap_eV": 3.21, "magnetic_order": "none"}, "notes_on_the_results": {"notes": ["Spin–orbit coupling doesn't change the gap in r²SCAN on this structure, and so is taken not to change HSE06's."]}, "run_times": {"this_property": ["HSE06 single point with band energies (12 atoms, 25 k-points, bands at 6 k-points): 19 s on 16 vCPUs (Intel Xeon).", "r²SCAN single point, 2 runs (12 atoms): 10 s (36 k-points) and 11 s (147 k-points) on 4 vCPUs (Intel Xeon).", "r²SCAN single point with band energies, 2 runs (12 atoms, 36 k-points): 12 s (bands at 15 k-points) and 19 s (bands at 50 k-points) on 4 vCPUs (Intel Xeon).", "r²SCAN+SOC single point with band energies (12 atoms, 36 k-points, with a search for the band edges over many further k-points): 5 s on 16 vCPUs (AMD EPYC).", "Together these used 9.9 vCPU-minutes.", "Of these, the runs added for a study of the band edges with spin–orbit coupling (methods run: r²SCAN, r²SCAN+SOC) used 4.8 vCPU-minutes.", "A calculation may also rest on runs that weren't added for it."]}}